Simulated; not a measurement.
{"formula": "V6MnGa5", "space_group": "Cmmm", "property": "Bader charges", "method": {"name": "r²SCAN, with Bader's analysis of the density", "program": "our DFT code", "known_error": "In our tests on over 100 crystals, our DFT code's and VASP's mean charges of an element differed by 0.01 e in the median, and by about 0.3 e at most, in perchlorates, where our DFT code's match a calculation with all the electrons."}, "notes": ["Sites are numbered by element in the order of the structure's list, and are given only where an element's atoms differ by 0.05 e or more.", "A Bader charge is not an oxidation state: in a salt it's usually smaller, and in an alloy it also counts how the atoms share the space.", "Our own script averages the atoms' charges, and gives any maximum of the density on a bond between two like atoms of a non-metal or metalloid to those atoms.", "Electrons between the atoms, as in an electride, count as an atom's unless the density has a maximum there.", "The remaining notes are on the crystal's structure and ground state.", "r²SCAN can give a metal moments that are too large, or that the real one lacks, and can choose the wrong order.", "r²SCAN's large moments on V made several metals' volumes over 5% too large in our tests."], "values": {"mean_charges_e": {"V": 0.59, "Mn": -0.19, "Ga": -0.67}, "charges_of_unlike_sites_e": {"Ga1": -0.62, "Ga2": -0.7, "Ga3": -0.67}, "mean_basin_volumes_Å3": {"V": 12.1, "Mn": 14.2, "Ga": 16.6}}, "structure": {"cell": {"a": 3.997, "b": 10.504, "c": 8.063}, "sites": [["V", "4k", 0, 0, 0.2569], ["V", "8n", 0, 0.3364, 0.2507], ["Mn", "2b", 0.5, 0, 0], ["Ga", "2c", 0.5, 0, 0.5], ["Ga", "4i", 0, 0.1593, 0], ["Ga", "4j", 0, 0.1682, 0.5]], "relaxed_in": "r²SCAN", "starting_structure": "a calculated one from the Alexandria database"}, "ground_state": {"method": "r²SCAN", "program": "our DFT code", "energy_above_hull_meV_per_atom": 12, "magnetic_order": "antiferromagnetic"}, "run_times": {"this_property": ["Our DFT code, r²SCAN single point with Bader charges (24 atoms, 320 k-points, spin-polarised): 88 s on 16 vCPUs (AMD EPYC)."]}}